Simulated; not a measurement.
{"material": "amorphous SiO₂/largely crystalline HfO₂ with an oxide layer of Lu, at 3.6×10¹⁴ cations/cm²", "family": "thinner and thicker dipole layers between amorphous silica and largely crystalline hafnia", "design": {"dopant": "Lu", "codopant": null, "share": 50, "cations": 4}, "added_cations_1e14_per_cm2": {"Lu": 3.63}, "method": "Learned potentials made this structure. NEP89 quenched the two films, and PET-MAD relaxed them, and then, with every mass set to 25 u, melted the middle of the stack at 5000 K, held it at 3200 K for 4.5 ps, cooled it to 1400 K in 9 ps and then to 100 K, and relaxed it. r²SCAN at 500 eV (PAW, Γ point, dipole correction) then relaxed it for up to 12 steps, towards 0.12 eV/Å. Atoms tagged 0 stayed where the potentials put them, and those tagged 2 moved as one body. The undoped stacks' and crystalline oxides' values were calculated beforehand in the DFT code, with the same PAW files. A threshold shift is the vacuum step of a blank, which is the same stack with a layer of HfO₂, less this stack's. The blank's layer has as many cations as this one. What HSE06 adds to the blank is taken from a blank with eight. No cell was tested for whether bonds still join the silica to the hafnia.", "check_against_measurements": "At this dose the method failed its check. With La, Al and Y, mean shifts from the blank were 0.165 V off, where predicting no shift gives 0.166, though the three came out in the measured order. From the stack with no layer, which wasn't the check's zero, they were 0.05 V off. The measured values were interpolated or scaled from other doses, and the other elements and quantities are unchecked at this one. No measured shift was compared for Lu.", "limits": "There is no silicon channel, gate metal or fixed charge, and the layer was put at the interface by hand. The potentials have no explicit long-range electrostatics. PET-MAD's energies favour large dipoles more than r²SCAN's do, so it probably exaggerates differences between layers. The slab's free faces can set its gap. The melt's height is fixed by an assumed volume for each oxide, which the added thickness mostly repeats.", "note": "This is one small glass. Its step scatters from glass to glass by 0.6 to 1.2 V, depending on the layer, so only the mean of many is a prediction. A state's shares are as the DFT code divides it among the atoms, and another division would give other shares.", "zero_of_the_shifts": "The blank only adds HfO₂ to HfO₂, which should shift nothing, yet its vacuum step lies 0.21 ± 0.05 V from that of the stack with no layer, for an unknown cause. So the zero of these shifts is unsure by about that much, and those from the blank were mostly more negative than the measured ones. This layer's mean shift is negative from the blank and positive from the stack with no layer, so the calculation doesn't show which way it moves a threshold.", "threshold_shift_of_all_cells_V": {"mean": -0.047, "standard_error": 0.087, "cells": 128, "mean_from_the_stack_with_no_layer": 0.166}, "r2SCAN": {"vacuum_step_hafnia_less_silica_eV": 0.721, "slab_gap_eV": 3.274, "highest_filled_state_shares": {"O": 0.95, "Si": 0.0, "Hf": 0.05, "Lu": 0.0}, "lowest_empty_state_shares": {"O": 0.67, "Si": 0.2, "Hf": 0.03, "Lu": 0.1}, "threshold_shift_V": -2.109, "largest_force_left_eV_per_angstrom": 0.109, "dopants": {"Lu": {"effective_coordination_number": 4.73, "oxygen_bond_angstrom": 2.168, "share_of_its_oxygens_on_Si": 0.38, "share_of_its_oxygens_on_Hf": 0.62}}, "Si_O_Si_bridges": 44, "oxygens_on_one_Si": 8, "O_O_bonds": 0}, "structure_from_the_learned_potentials": {"cell_angstrom": [10.5, 10.5, 28.0], "elements": "O O Si O Si O O O O O Si Si O O O O O O O Si O O Si O O O O O Si O O O O Si O Si O Si O O Si O O O Si O O O Si O Si Si Si Si Si O O O O O O O O O Si Si Si Si O Si O Si O O O Hf O O O O O O O Hf Hf O O O O O Hf Hf O O O O O O Hf Hf O O Hf O Hf O O Hf Hf O Hf Hf O O Hf O Hf O O Hf O O O O O O Hf O Hf O O Hf O O O Hf O Hf Hf O O Hf Hf O O O O O Lu Lu O O Lu Lu", "tags": "1110110010000111110001001100101010111010100110110100000000110000011111112122121211122221112122111121111112211221122212222121222211221112112221121111111111", "positions_angstrom": [[9.886, 3.824, 14.019], [10.381, 3.931, 9.505], [2.328, 0.429, 9.595], [2.556, 7.418, 8.808], [4.061, 3.059, 13.234], [6.436, 7.654, 16.42], [2.048, 0.667, 7.98], [3.734, 3.728, 6.047], [1.5, 9.59, 9.941], [0.396, 8.59, 7.763], [4.088, 7.032, 8.457], [5.14, 9.681, 6.928], [4.251, 5.845, 7.37], [3.914, 4.288, 14.298], [2.964, 1.946, 13.564], [8.514, 6.291, 11.233], [0.179, 7.456, 10.173], [1.14, 3.788, 11.699], [7.866, 5.01, 7.658], [4.957, 4.532, 6.731], [5.914, 10.472, 8.13], [8.185, 0.017, 9.5], [1.022, 4.642, 8.621], [4.654, 8.32, 7.667], [7.092, 1.878, 11.036], [6.101, 9.026, 10.203], [7.579, 8.41, 7.959], [7.849, 2.363, 8.397], [0.443, 2.798, 10.563], [9.134, 9.117, 5.886], [8.239, 1.743, 13.368], [1.551, 3.405, 7.709], [7.036, 4.456, 9.981], [1.189, 8.236, 9.111], [5.632, 10.213, 12.439], [9.684, 7.432, 11.513], [4.115, 8.25, 11.688], [7.139, 3.821, 8.477], [3.074, 6.011, 11.87], [9.204, 5.132, 5.515], [2.528, 4.538, 11.236], [6.347, 9.361, 5.853], [3.873, 10.435, 6.255], [2.261, 4.924, 9.67], [4.885, 9.647, 11.147], [7.524, 7.031, 5.772], [5.912, 6.091, 11.934], [8.389, 2.578, 15.807], [2.306, 0.413, 6.397], [1.659, 1.761, 10.247], [7.704, 5.474, 6.109], [7.001, 9.549, 8.953], [0.225, 5.644, 5.902], [2.143, 3.384, 6.167], [7.676, 8.526, 6.333], [5.615, 3.677, 7.948], [6.231, 4.824, 5.703], [2.024, 1.841, 5.664], [4.789, 6.522, 9.788], [9.594, 1.903, 10.663], [0.423, 7.21, 5.446], [0.58, 5.734, 7.496], [1.295, 9.807, 5.731], [1.266, 4.502, 5.338], [0.193, 8.676, 6.171], [4.527, 6.705, 11.361], [7.253, 5.31, 11.334], [8.201, 1.593, 9.851], [8.921, 8.768, 11.975], [7.083, 2.62, 12.507], [7.557, 4.162, 12.455], [9.364, 2.428, 14.542], [9.246, 6.842, 20.827], [0.025, 2.833, 18.333], [7.497, 9.595, 22.601], [5.749, 8.306, 22.221], [3.86, 0.405, 15.628], [2.251, 4.322, 20.638], [4.107, 8.379, 17.69], [4.0, 1.912, 22.66], [9.6, 7.6, 16.175], [7.551, 2.876, 18.609], [3.77, 3.609, 11.686], [9.253, 3.064, 22.226], [0.498, 0.478, 21.127], [5.754, 4.314, 20.641], [0.502, 1.912, 22.654], [4.392, 5.772, 19.1], [1.565, 10.123, 16.643], [7.317, 5.493, 18.882], [9.247, 8.307, 22.22], [8.105, 8.761, 16.816], [3.994, 9.597, 22.595], [7.498, 7.155, 22.648], [2.15, 2.17, 17.051], [2.301, 5.136, 17.165], [3.756, 0.347, 18.958], [7.412, 8.306, 18.602], [7.498, 5.723, 21.121], [7.296, 1.592, 17.105], [5.261, 5.464, 16.884], [9.595, 5.113, 16.735], [4.127, 1.446, 17.372], [5.941, 0.157, 17.176], [2.342, 9.371, 18.483], [3.996, 7.157, 22.647], [3.998, 4.352, 22.593], [1.953, 3.719, 18.53], [0.256, 1.042, 17.344], [0.494, 9.598, 22.592], [3.997, 5.726, 21.121], [5.727, 7.258, 18.285], [3.877, 3.1, 18.74], [7.502, 1.91, 22.662], [3.999, 0.478, 21.133], [0.5, 4.353, 22.589], [2.067, 0.61, 14.754], [5.752, 9.565, 20.643], [2.249, 6.845, 20.823], [5.753, 3.061, 22.228], [2.251, 1.593, 20.839], [1.094, 7.886, 18.398], [5.748, 6.839, 20.831], [0.418, 5.313, 18.961], [2.246, 9.568, 20.637], [9.251, 4.318, 20.638], [2.251, 3.064, 22.223], [5.752, 1.59, 20.846], [3.694, 5.638, 15.712], [8.866, 0.214, 17.289], [9.249, 1.593, 20.842], [7.5, 0.476, 21.134], [0.777, 0.24, 19.016], [1.367, 6.366, 15.161], [1.902, 9.579, 13.649], [2.247, 8.309, 22.217], [0.052, 1.373, 14.993], [5.613, 4.178, 18.491], [0.498, 5.728, 21.116], [7.503, 4.351, 22.596], [9.242, 9.568, 20.641], [9.065, 4.31, 18.501], [0.612, 6.485, 17.195], [0.499, 7.157, 22.643], [0.089, 6.881, 12.777], [5.625, 2.539, 13.182], [5.603, 2.758, 16.905], [3.819, 0.086, 10.274], [7.642, 10.026, 13.041], [9.872, 5.812, 14.578], [7.296, 9.588, 14.992], [3.887, 7.384, 14.77], [5.095, 9.122, 15.696], [2.116, 7.573, 13.479]]}, "structure_after_r2SCAN": {"cell_angstrom": [10.5, 10.5, 28.0], "elements": "O O Si O Si O O O O O Si Si O O O O O O O Si O O Si O O O O O Si O O O O Si O Si O Si O O Si O O O Si O O O Si O Si Si Si Si Si O O O O O O O O O Si Si Si Si O Si O Si O O O Hf O O O O O O O Hf Hf O O O O O Hf Hf O O O O O O Hf Hf O O Hf O Hf O O Hf Hf O Hf Hf O O Hf O Hf O O Hf O O O O O O Hf O Hf O O Hf O O O Hf O Hf Hf O O Hf Hf O O O O O Lu Lu O O Lu Lu", "tags": "1110110010000111110001001100101010111010100110110100000000110000011111112122121211122221112122111121111112211221122212222121222211221112112221121111111111", "positions_angstrom": [[9.97, 3.5, 13.745], [10.385, 3.939, 9.51], [2.31, 0.414, 9.596], [2.556, 7.418, 8.808], [4.054, 2.895, 13.012], [6.508, 7.228, 16.01], [2.048, 0.667, 7.98], [3.734, 3.728, 6.047], [1.465, 9.586, 9.939], [0.396, 8.59, 7.763], [4.088, 7.032, 8.457], [5.14, 9.681, 6.928], [4.251, 5.845, 7.37], [3.824, 4.119, 14.037], [2.996, 1.742, 13.264], [8.518, 6.202, 11.16], [0.19, 7.359, 10.069], [1.207, 3.792, 11.656], [7.866, 5.01, 7.658], [4.957, 4.532, 6.731], [5.914, 10.472, 8.13], [8.211, 0.007, 9.456], [1.022, 4.642, 8.621], [4.654, 8.32, 7.667], [7.081, 1.828, 10.971], [6.116, 9.024, 10.198], [7.579, 8.41, 7.959], [7.849, 2.363, 8.397], [0.448, 2.8, 10.571], [9.134, 9.117, 5.886], [8.193, 1.6, 13.285], [1.551, 3.405, 7.709], [7.01, 4.409, 9.979], [1.189, 8.236, 9.111], [5.591, 10.161, 12.414], [9.696, 7.336, 11.394], [4.115, 8.197, 11.595], [7.139, 3.821, 8.477], [3.137, 5.923, 11.788], [9.204, 5.132, 5.515], [2.603, 4.474, 11.141], [6.347, 9.361, 5.853], [3.873, 10.435, 6.255], [2.294, 4.92, 9.604], [4.854, 9.617, 11.118], [7.524, 7.031, 5.772], [5.944, 6.054, 11.923], [8.622, 2.26, 15.744], [2.306, 0.413, 6.397], [1.639, 1.745, 10.233], [7.704, 5.474, 6.109], [7.001, 9.549, 8.953], [0.225, 5.644, 5.902], [2.143, 3.384, 6.167], [7.676, 8.526, 6.333], [5.615, 3.677, 7.948], [6.231, 4.824, 5.703], [2.024, 1.841, 5.664], [4.84, 6.502, 9.752], [9.59, 1.914, 10.655], [0.423, 7.21, 5.446], [0.58, 5.734, 7.496], [1.295, 9.807, 5.731], [1.266, 4.502, 5.338], [0.193, 8.676, 6.171], [4.568, 6.661, 11.33], [7.256, 5.244, 11.329], [8.218, 1.578, 9.825], [8.957, 8.693, 11.769], [7.086, 2.536, 12.454], [7.577, 4.084, 12.435], [9.451, 2.153, 14.37], [9.289, 6.27, 20.395], [0.112, 2.315, 17.948], [7.54, 9.023, 22.169], [5.792, 7.734, 21.789], [3.943, -0.004, 15.211], [2.294, 3.75, 20.205], [4.105, 7.793, 17.219], [4.043, 1.34, 22.228], [9.637, 7.164, 15.829], [7.566, 2.303, 18.286], [3.837, 3.493, 11.463], [9.296, 2.492, 21.793], [0.541, -0.094, 20.694], [5.797, 3.742, 20.208], [0.545, 1.34, 22.222], [4.438, 5.244, 18.66], [1.616, 9.664, 16.223], [7.368, 4.941, 18.44], [9.29, 7.735, 21.787], [8.161, 8.292, 16.502], [4.037, 9.025, 22.163], [7.541, 6.583, 22.216], [2.202, 1.69, 16.579], [2.344, 4.688, 16.816], [3.776, -0.186, 18.526], [7.476, 7.759, 18.238], [7.541, 5.151, 20.689], [7.334, 1.089, 16.765], [5.349, 5.018, 16.468], [9.633, 4.69, 16.37], [4.19, 0.966, 16.991], [5.951, -0.321, 16.899], [2.37, 8.871, 18.06], [4.038, 6.585, 22.215], [4.041, 3.78, 22.161], [2.01, 3.212, 18.116], [0.276, 0.542, 16.959], [0.537, 9.026, 22.16], [4.04, 5.154, 20.689], [5.791, 6.738, 17.872], [3.931, 2.584, 18.311], [7.545, 1.338, 22.23], [4.042, -0.094, 20.701], [0.543, 3.781, 22.156], [2.137, 0.369, 14.447], [5.795, 8.993, 20.21], [2.292, 6.273, 20.391], [5.796, 2.489, 21.796], [2.294, 1.021, 20.407], [1.097, 7.409, 18.082], [5.791, 6.267, 20.399], [0.455, 4.761, 18.563], [2.289, 8.996, 20.205], [9.294, 3.746, 20.206], [2.294, 2.492, 21.791], [5.794, 1.018, 20.414], [3.71, 5.431, 15.464], [8.901, -0.276, 16.933], [9.292, 1.021, 20.409], [7.543, -0.096, 20.702], [0.812, -0.288, 18.593], [1.437, 6.067, 14.908], [1.883, 9.42, 13.252], [2.29, 7.737, 21.784], [0.08, 1.007, 14.636], [5.666, 3.674, 18.065], [0.54, 5.156, 20.683], [7.546, 3.779, 22.164], [9.285, 8.996, 20.208], [9.106, 3.735, 18.068], [0.651, 6.002, 16.902], [0.542, 6.585, 22.211], [0.097, 6.743, 12.612], [5.624, 2.441, 13.08], [5.686, 2.271, 16.472], [3.807, 0.053, 10.229], [7.657, 9.926, 12.832], [9.894, 5.507, 14.3], [7.353, 9.314, 14.723], [3.944, 7.129, 14.4], [5.177, 8.736, 15.32], [2.106, 7.416, 13.316]]}, "run_times": ["melt and quench of 2 cells with the learned potential PET-MAD, 64 runs (154 atoms): 1,735 to 4,875 s each on 4 vCPUs (AMD EPYC, Intel Xeon).", "r²SCAN relaxation, 128 runs (154 atoms): 93 to 988 s each on 16 vCPUs (AMD EPYC, Intel Xeon).", "HSE06 single point, 4 runs (154 atoms): 385 to 633 s each on 16 vCPUs (AMD EPYC, Intel Xeon)."]}